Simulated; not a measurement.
{"formula": "Li8N2Se", "space_group": "I4_1md", "property": "point defect", "of": {"defect": "Mg on Li's site", "site": ["Li", "8b", 0, 0.1533, 0.1935]}, "method": {"name": "r²SCAN supercell at one k-point, searched from several starting structures in PBEsol, corrected for its size, and set against HSE06's band edges", "program": "VASP 6.6.1, with our DFT code for the band edges and the permittivity, and pydefect 0.10.1 for the correction"}, "notes": ["Aligned by the mean electrostatic potential, HSE06's valence-band top lies 0.59 eV below r²SCAN's, and its conduction-band bottom 0.12 eV below r²SCAN's, whose gap is 2.53 eV with the supercell's settings. Unless it is said below, a deep level stays put while those edges move, so its depth changes by that edge's shift.", "The remaining notes are on the crystal's structure and ground state.", "The gap in r²SCAN is typically 20 to 30% too narrow, by our tests."], "caution": "Some of these results are doubtful; see the notes after them.", "values": {"host_band_gap_eV": 3.0, "stable_charges": [1, 0], "further_charges_may_be_stable": true, "transition_levels": [{"charges": "+1/0", "above_valence_band_eV": null, "below_conduction_band_eV": null}], "formation_energy_with_fermi_level_at_valence_band_top_eV": {"+1": -1.06, "0": null, "-1": 5.59}, "formation_energy_with_fermi_level_in_mid_gap_eV": 0.44, "growth_for_these_energies": {"favours_the_defect": "most", "chemical_potentials_from_elements_at_0_K_eV": {"Mg": -0.53, "Li": 0.0}, "in_equilibrium_with": ["elemental Li", "solid Li₂Se from the Materials Project", "solid LiMgN from the Materials Project"]}}, "structure": {"cell": {"a": 7.02, "c": 9.897}, "sites": [["Li", "4a", 0, 0, 0], ["Li", "4a", 0, 0, 0.4229], ["Li", "8b", 0, 0.1533, 0.1935], ["Li", "16c", 0.1881, 0.2353, 0.5584], ["N", "8b", 0, 0.2685, 0.3841], ["Se", "4a", 0, 0, 0.7349]], "relaxed_in": "r²SCAN", "starting_structure": "a calculated one from the Materials Project"}, "ground_state": {"method": "r²SCAN", "program": "our DFT code", "energy_above_hull_meV_per_atom": 0, "magnetic_order": "none"}, "notes_on_the_results": {"notes": ["Charges from +1 to −1 were calculated, in a supercell of 88 atoms whose images lie 9.9 Å apart. There, at one mean-value k-point, away from Γ, VASP relaxed 13 defect structures with PBEsol, and then, with r²SCAN, the best at each charge that the defect held. A relaxation stops, often at its first step in the second functional, once it is predicted to gain under 4 meV more in the first or 8 meV in the second, and that gain is counted. One that runs out of steps may have up to 50 meV left. The size correction (after Kumagai and Oba) uses a static permittivity of 18.5 to 18.6 by axis. Of three sites it is on the one that is lowest at a charge of +1, by 0.38 and 0.38 eV in PBEsol. Its other charges were started only there, and on another site its levels may differ. Of the four sites that Li has, only three were calculated.", "The level (+1/0) isn't settled: at a charge of 0, the search for a trapped electron found only one that has at most a quarter of its orbital on any one atom, and whose depth this method can't give. It isn't known whether the defect can turn negative.", "At a charge of +1, it has 3 N at 2.03 to 2.07 Å and 4 Li at 2.36 to 2.45 Å, where Li had 3 N at 2.04 Å and 4 Li at 2.15 to 2.20 Å.", "At a charge of −1 it or the atoms near it can rearrange, but the best such structure that was found misses being stable by 0.66 eV where it comes nearest: it has 3 N at 2.10 to 2.19 Å and 4 Li at 2.34 to 2.42 Å, where Li had 3 N at 2.04 Å and 4 Li at 2.15 to 2.20 Å, and lies 0.3 Å off the site, and one Se atom has moved 0.8 Å away from the defect's site.", "At a charge of −1 the extra electrons spread widely from each of the search's usual starting structures that settled in PBEsol, whose conduction band lies too low. So four distorted starting structures were relaxed again at a k-point where that band lies 0.27 eV higher. The lowest structure that kept those electrons localised was relaxed in r²SCAN at the usual k-point, and kept them there too.", "These further numbers aren't settled. At a charge of 0 the search for a trapped electron found one that is bound by 0.19 eV, but only 16% of it lies on its leading atom. The distortion that traps the electron costs 0.90 eV, so that its light would peak at 1.90 eV.", "These numbers aren't settled, and are only for information. With the Fermi level at the valence-band top, the formation energy came out at 1.93 eV or less at a charge of 0. A bound isn't a run's energy, but that of the next charge with a weakly bound carrier added.", "N₂ is taken as no richer than at 1000 K and 1 bar, and all else is at 0 K. With the Fermi level less than 1.06 eV above the valence-band top its energy is below zero, so it would form until it had pushed the Fermi level back.", "Only the nearest neighbours are listed, so longer bonds may be left out. HSE06 often makes so wide a gap too narrow, by a few tenths of an eV or, in the widest, by over 2 eV, so levels may lie further from one edge or both than is given, and one just inside the true gap may be missed. The edges' error also passes into the formation energies of charged states, and of those with a shallow or localised carrier."], "on_the_method": {"known_error": "Twenty donors' levels were 0.15 eV from measured ones on average, but the seven deeper than 0.1 eV were 0.4 off and the worst 1.4; formation energies were 0.5 eV off for Schottky and Frenkel pairs, nearly all in halides, and a like calculation of neutral oxygen vacancies was 0.8 eV off."}}, "run_times": {"this_property": ["Our DFT code, r²SCAN single point (22 atoms, 75 k-points): 10 s on 4 vCPUs (Intel Xeon).", "Our DFT code, HSE06 single point with band energies (22 atoms, 75 k-points, bands at 4 k-points): 1.8 min on 16 vCPUs (Intel Xeon).", "Our DFT code, r²SCAN single point with band energies (22 atoms, 75 k-points, bands at 4 k-points): 12 s on 4 vCPUs (Intel Xeon).", "Our DFT code, r²SCAN DFPT Γ-point phonons, permittivity and Born charges with their ground state (22 atoms, 75 k-points, further k-points of its own for the field's response): 41 s on 16 vCPUs (AMD EPYC).", "pydefect, finite-size charge corrections, 16 runs: 2 to 5 s each on 4 vCPUs (AMD EPYC), summing to 46 s.", "Its runs, timed or not, include those on the perfect crystal, and any on an element, but not those behind its hull of competing phases."]}}